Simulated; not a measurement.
{"formula": "P3N5", "space_group": "C2/c", "property": "refractive index and optical absorption", "method": {"name": "r²SCAN by independent particles, moved to HSE06's gap, without excitons, local fields, phonons or spin–orbit coupling", "program": "dft", "known_error": "In our tests on 54 crystals with direct gaps over 1.2 eV, it missed the refractive index measured below the gap by 3% on average, while Abbe numbers were about a quarter too high, and absorption near the edge was often only half the measured."}, "notes": ["Coordinates of k are in the reciprocal axes of the conventional cell.", "The remaining notes are on the crystal's structure and ground state.", "A measured crystal that otherwise matches it is reported with a distortion to a lower symmetry, which the calculated one lacks.", "The gap in r²SCAN is typically 20 to 30% too narrow, by our tests."], "values": {"refractive_index_at_long_wavelengths": 1.9, "electronic_permittivity": 3.61, "refractive_index_at_589_nm": 1.93, "refractive_index_at_589_nm_by_polarisation": {"at 54° from c": 1.88, "along b": 1.92, "at 28° from a": 1.98}, "birefringence_at_long_wavelengths": 0.093, "birefringence_at_589_nm": 0.097, "abbe_number": 43, "onset_of_direct_absorption_at_1_per_μm_eV": 5.35, "onset_above_band_gap_eV": 0.29, "onset_of_direct_absorption_at_10_per_μm_eV": 6.09, "direct_absorption_at_589_nm_per_μm": 0, "efficiency_of_an_ideal_solar_cell_0.5_μm_thick_by_direct_absorption_percent": 0.0}, "structure": {"cell": {"a": 8.132, "b": 5.863, "c": 9.182, "beta": 115.73}, "sites": [["P", "4e", 0, 0.4825, 0.25], ["P", "8f", 0.134, 0.204, 0.0551], ["N", "4a", 0, 0, 0], ["N", "8f", 0.1315, 0.3612, 0.1914], ["N", "8f", 0.1448, 0.3554, 0.9001]], "relaxed_in": "r²SCAN", "starting_structure": "a calculated one from the Materials Project"}, "ground_state": {"method": "r²SCAN", "program": "dft", "energy_above_hull_meV_per_atom": 0, "magnetic_order": "none"}, "notes_on_the_results": {"notes": ["Every transition is moved up by 0.91 eV, which makes the least direct gap 5.33 eV, as in HSE06. The band gap in HSE06 is 5.06 eV, and without phonons nothing is absorbed between the two.", "The transition across r²SCAN's least direct gap, at the zone-boundary point k = (0.5, 0.5, 0), is weak: its Kane energy 2|p|²/m is 0.97 eV, as a mean over polarisations. The first transition at that point whose mean Kane energy is 1 eV or more lies 1.39 eV higher.", "Some polarisation reaches 1 per μm at 5.33 eV, and at 5.83 eV all of them do, a spread of 0.50 eV. The first polarisation lies perpendicular to the ab plane and the last at 3° from a, 86° apart.", "Up to 12 eV, the mean ε₂, smoothed, has peaks of 3.4 at 7.3 eV and 4.4 at 9.4 eV.", "The onsets share the error of HSE06's gap. In our tests on crystals other than halides to which it gave 4 to 6 eV, HSE06 missed 14 measured band gaps by 0.4 eV on average, nearly always too narrow, and 28 edges of absorption by as much, either way."]}, "run_times": {"this_property": ["HSE06 single point with band energies (16 atoms, 30 k-points, bands at 2 k-points): 9 s on 16 vCPUs (AMD EPYC).", "r²SCAN single point with independent-particle optics, 2 runs (16 atoms, 96 k-points): 13 s (1 k-point for the optics, 27 empty bands) and 2.4 min (45 empty bands) on 4 vCPUs (Intel Xeon).", "Together these used 13 vCPU-minutes."]}}